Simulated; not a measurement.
{"material": "amorphous SiO₂/largely crystalline HfO₂ with an oxide layer of 75% Zr and 25% P", "family": "dipole layers between amorphous silica and largely crystalline hafnia", "design": {"dopant": "P", "codopant": "Zr", "share": 75}, "added_cations_1e14_per_cm2": {"P": 1.81, "Zr": 5.44}, "method": "Learned potentials made this structure. NEP89 quenched the two films, and PET-MAD relaxed them, and then, with every mass set to 25 u, melted the middle of the stack at 5000 K, held it at 3200 K for 4.5 ps, cooled it to 1400 K in 9 ps and then to 100 K, and relaxed it. r²SCAN at 500 eV (PAW, Γ point, dipole correction) then relaxed it for up to 12 steps, towards 0.12 eV/Å. Atoms tagged 0 stayed where the potentials put them, and those tagged 2 moved as one body. The undoped stacks' and crystalline oxides' values were calculated beforehand in the DFT code, with the same PAW files. A threshold shift is the vacuum step of a blank, which is the same stack with a layer of HfO₂, less this stack's. In trials with P alone, no chain of bonds joined the silica to the hafnia in 3 of 16 cells. The shift of such a cell is that of two separate faces with the oxide between them, and not of a bonded gate stack.", "check_against_measurements": "This method missed its check: for six elements, differences between mean shifts were 0.32 V off, where 0.25 was allowed and predicting no change gives 0.44. That supports a large change's direction, and not its size. The other quantities are unchecked. No measured shift was compared for P. No measured shift was compared for Zr.", "limits": "There is no silicon channel, gate metal or fixed charge, and the layer was put at the interface by hand. The potentials have no explicit long-range electrostatics. PET-MAD's energies favour large dipoles more than r²SCAN's do, so it probably exaggerates differences between layers. The slab's free faces can set its gap. The melt's height is fixed by an assumed volume for each oxide, which the added thickness mostly repeats.", "note": "This is one small glass. Its step scatters from glass to glass by 0.6 to 1.2 V, depending on the layer, so only the mean of many is a prediction. A state's shares are as the DFT code divides it among the atoms, and another division would give other shares.", "zero_of_the_shifts": "The blank only adds HfO₂ to HfO₂, which should shift nothing, yet its vacuum step lies 0.26 ± 0.05 V from that of the stack with no layer, for an unknown cause. So the zero of these shifts is unsure by about that much, and those from the blank were mostly more negative than the measured ones. This layer's mean shift is negative from the blank and positive from the stack with no layer, so the calculation doesn't show which way it moves a threshold.", "threshold_shift_of_all_cells_V": {"mean": -0.114, "standard_error": 0.075, "cells": 125, "mean_from_the_stack_with_no_layer": 0.138}, "left_out_of_the_mean_because": "the gap was under 0.2 eV", "r2SCAN": {"vacuum_step_hafnia_less_silica_eV": -3.941, "slab_gap_eV": 0.035, "highest_filled_state_shares": {"O": 0.95, "Si": 0.05, "Hf": 0.0, "Zr": 0.0, "P": 0.0}, "lowest_empty_state_shares": {"O": 0.38, "Si": 0.0, "Hf": 0.54, "Zr": 0.08, "P": 0.0}, "threshold_shift_V": 1.942, "largest_force_left_eV_per_angstrom": 0.064, "dopants": {"P": {"effective_coordination_number": 3.96, "oxygen_bond_angstrom": 1.55, "share_of_its_oxygens_on_Si": 0.12, "share_of_its_oxygens_on_Hf": 0.5}, "Zr": {"effective_coordination_number": 4.87, "oxygen_bond_angstrom": 2.057, "share_of_its_oxygens_on_Si": 0.42, "share_of_its_oxygens_on_Hf": 0.46}}, "Si_O_Si_bridges": 42, "oxygens_on_one_Si": 13, "O_O_bonds": 0}, "structure_from_the_learned_potentials": {"cell_angstrom": [10.5, 10.5, 29.0], "elements": "O O O O Si O O Si O O O Si O O Si O O Si O O O O O O O O O O Si O Si O Si O O Si O Si O O O O Si O Si O O Si O O Si Si Si O O Si O O O O O Si Si O Si Si O Si Si Si O O O O O O O O O O O Hf Hf O Hf Hf O O O O O O O O O O O O O Hf O Hf O Hf O O O Hf O O O O Hf O O O O O Hf O Hf O Hf Hf Hf Hf Hf Hf Hf Hf O O O Hf Hf O O Hf O O O Hf O Hf O Zr O Zr Zr O O O O O Zr O P O O O O Zr O O O O Zr P O", "tags": "1011110101001111001100110100100110001000100101010101011100000001010010011121111122212121112221212222221212111222111122121121111121221222222211121111111111111111111111111", "positions_angstrom": [[1.335, 1.645, 9.999], [8.316, 8.392, 5.242], [6.656, 5.922, 13.535], [1.928, 9.54, 17.948], [1.536, 2.348, 11.491], [7.901, 4.587, 15.2], [6.318, 6.711, 5.064], [7.441, 4.48, 13.62], [1.421, 1.264, 5.318], [5.329, 3.193, 10.985], [6.534, 1.057, 5.742], [5.37, 5.598, 5.755], [3.776, 9.48, 10.339], [5.165, 8.004, 12.647], [1.892, 8.995, 16.41], [0.037, 2.871, 11.869], [9.181, 1.003, 5.384], [1.27, 0.757, 8.614], [5.554, 0.883, 12.245], [7.816, 2.203, 11.408], [0.269, 9.429, 5.518], [5.67, 9.144, 5.55], [0.447, 8.442, 16.051], [3.286, 7.564, 8.622], [2.613, 5.385, 7.358], [7.002, 6.839, 11.14], [7.86, 4.992, 7.92], [8.038, 2.604, 7.1], [5.843, 6.596, 12.246], [3.978, 0.631, 5.518], [2.709, 4.539, 5.974], [9.204, 6.268, 9.771], [2.581, 8.651, 9.583], [3.137, 3.019, 6.271], [5.168, 0.045, 7.816], [8.206, 8.943, 8.142], [1.43, 9.687, 9.095], [0.126, 0.5, 5.901], [1.202, 4.577, 5.382], [2.591, 0.856, 7.688], [2.72, 3.522, 11.337], [9.595, 8.329, 7.564], [6.825, 8.054, 5.825], [1.875, 1.388, 12.803], [2.78, 1.459, 6.187], [4.064, 5.053, 9.457], [8.992, 4.563, 5.58], [8.479, 7.408, 10.666], [10.44, 6.802, 5.59], [6.48, 3.159, 13.415], [10.389, 5.257, 6.063], [1.528, 0.149, 13.943], [3.793, 6.082, 8.199], [2.417, 10.049, 15.3], [9.274, 3.721, 9.823], [6.272, 2.302, 11.979], [3.939, 5.173, 5.086], [8.042, 10.459, 7.577], [7.034, 8.044, 7.454], [0.086, 0.824, 7.513], [4.993, 6.322, 7.156], [9.786, 8.22, 5.948], [7.77, 4.099, 6.57], [8.196, 8.741, 9.75], [9.235, 4.966, 8.789], [4.136, 4.31, 10.9], [6.305, 4.276, 5.912], [5.329, 0.082, 6.193], [9.053, 3.282, 11.363], [7.97, 1.132, 6.465], [10.423, 5.112, 7.697], [0.206, 9.625, 13.667], [4.877, 5.574, 17.995], [7.274, 3.578, 20.134], [5.796, 7.061, 23.882], [1.911, 7.266, 19.684], [4.746, 3.52, 19.856], [7.221, 6.979, 20.101], [4.729, 0.096, 20.36], [7.477, 8.989, 14.264], [8.559, 1.81, 22.12], [1.839, 8.807, 23.509], [4.425, 0.058, 22.409], [2.61, 2.098, 19.083], [9.673, 3.56, 22.409], [6.191, 5.227, 19.752], [5.837, 5.304, 21.926], [9.937, 7.033, 20.248], [9.819, 8.807, 18.372], [7.34, 8.718, 18.368], [8.238, 7.056, 23.935], [2.986, 0.057, 23.933], [3.31, 5.308, 22.121], [10.156, 5.69, 18.009], [0.546, 7.06, 23.881], [1.932, 10.475, 20.246], [5.796, 3.557, 23.884], [0.588, 8.806, 21.924], [2.987, 3.557, 23.936], [1.838, 5.307, 23.508], [8.238, 0.057, 23.933], [7.091, 8.806, 23.51], [5.354, 3.397, 16.586], [1.839, 1.805, 23.509], [2.453, 5.01, 18.671], [0.587, 5.308, 21.922], [9.874, 0.201, 20.106], [0.715, 8.886, 19.795], [4.676, 6.969, 20.253], [3.31, 1.809, 22.12], [8.561, 8.807, 22.12], [8.558, 5.308, 22.119], [8.608, 7.076, 18.541], [7.514, 1.721, 18.03], [2.159, 6.735, 13.275], [0.677, 1.25, 15.123], [8.237, 3.559, 23.936], [5.837, 1.799, 21.927], [3.537, 6.996, 18.54], [0.586, 1.799, 21.925], [9.936, 5.313, 15.956], [7.205, 0.068, 19.998], [7.089, 1.806, 23.511], [6.016, 8.748, 19.872], [3.419, 0.156, 18.886], [0.729, 5.42, 19.698], [0.761, 1.734, 19.781], [6.2, 1.668, 16.565], [4.424, 3.559, 22.413], [6.272, 1.934, 19.852], [2.987, 7.057, 23.934], [5.838, 8.805, 21.926], [4.466, 8.847, 18.514], [9.675, 0.058, 22.407], [7.09, 5.307, 23.511], [3.31, 8.808, 22.119], [0.546, 3.559, 23.878], [4.425, 7.059, 22.41], [5.797, 0.059, 23.882], [0.546, 0.058, 23.881], [2.174, 2.676, 16.618], [8.493, 10.38, 18.452], [7.328, 5.498, 18.004], [9.675, 7.058, 22.407], [5.658, 10.494, 15.403], [2.833, 6.258, 15.005], [10.011, 6.552, 14.273], [3.697, 3.525, 17.976], [0.972, 7.998, 12.381], [2.904, 7.671, 16.536], [9.472, 7.799, 11.896], [10.198, 3.276, 16.148], [1.781, 7.757, 10.677], [4.918, 1.378, 18.058], [6.399, 5.908, 16.2], [4.656, 5.628, 15.292], [0.735, 2.164, 16.373], [8.541, 6.998, 16.34], [8.582, 4.416, 12.469], [1.411, 5.258, 15.792], [4.658, 5.517, 11.896], [9.398, 8.282, 14.801], [2.507, 9.56, 12.899], [7.829, 10.13, 16.383], [0.003, 3.563, 20.116], [0.225, 1.422, 17.698], [4.37, 9.742, 12.126], [6.714, 9.354, 15.542], [6.082, 8.064, 16.095]]}, "structure_after_r2SCAN": {"cell_angstrom": [10.5, 10.5, 29.0], "elements": "O O O O Si O O Si O O O Si O O Si O O Si O O O O O O O O O O Si O Si O Si O O Si O Si O O O O Si O Si O O Si O O Si Si Si O O Si O O O O O Si Si O Si Si O Si Si Si O O O O O O O O O O O Hf Hf O Hf Hf O O O O O O O O O O O O O Hf O Hf O Hf O O O Hf O O O O Hf O O O O O Hf O Hf O Hf Hf Hf Hf Hf Hf Hf Hf O O O Hf Hf O O Hf O O O Hf O Hf O Zr O Zr Zr O O O O O Zr O P O O O O Zr O O O O Zr P O", "tags": "1011110101001111001100110100100110001000100101010101011100000001010010011121111122212121112221212222221212111222111122121121111121221222222211121111111111111111111111111", "positions_angstrom": [[1.285, 1.698, 9.936], [8.316, 8.392, 5.242], [6.655, 5.888, 13.414], [1.748, 9.504, 17.539], [1.543, 2.348, 11.4], [7.837, 4.523, 15.022], [6.318, 6.711, 5.064], [7.401, 4.4, 13.46], [1.421, 1.264, 5.318], [5.373, 3.179, 10.868], [6.534, 1.057, 5.742], [5.37, 5.598, 5.755], [3.743, 9.391, 10.338], [5.048, 7.936, 12.618], [1.711, 8.942, 16.008], [0.057, 2.854, 11.867], [9.181, 1.003, 5.384], [1.27, 0.757, 8.614], [5.548, 0.83, 12.074], [7.856, 2.117, 11.316], [0.269, 9.429, 5.518], [5.67, 9.144, 5.55], [0.313, 8.35, 15.555], [3.322, 7.59, 8.54], [2.613, 5.385, 7.358], [6.877, 6.825, 11.038], [7.86, 4.992, 7.92], [8.038, 2.604, 7.1], [5.754, 6.561, 12.166], [3.978, 0.631, 5.518], [2.709, 4.539, 5.974], [9.174, 6.239, 9.824], [2.569, 8.634, 9.479], [3.137, 3.019, 6.271], [5.168, 0.045, 7.816], [8.206, 8.943, 8.142], [1.421, 9.717, 9.141], [0.126, 0.5, 5.901], [1.202, 4.577, 5.382], [2.591, 0.856, 7.688], [2.746, 3.485, 11.279], [9.595, 8.329, 7.564], [6.825, 8.054, 5.825], [1.947, 1.289, 12.601], [2.78, 1.459, 6.187], [4.075, 5.068, 9.447], [8.992, 4.563, 5.58], [8.368, 7.387, 10.63], [10.44, 6.802, 5.59], [6.459, 3.058, 13.294], [10.389, 5.257, 6.063], [1.397, 0.082, 13.651], [3.793, 6.082, 8.199], [2.275, 10.095, 15.03], [9.331, 3.685, 9.771], [6.29, 2.225, 11.812], [3.939, 5.173, 5.086], [8.042, 10.459, 7.577], [7.034, 8.044, 7.454], [0.086, 0.824, 7.513], [4.993, 6.322, 7.156], [9.786, 8.22, 5.948], [7.77, 4.099, 6.57], [8.186, 8.735, 9.75], [9.235, 4.966, 8.789], [4.15, 4.26, 10.833], [6.305, 4.276, 5.912], [5.329, 0.082, 6.193], [9.081, 3.213, 11.281], [7.97, 1.132, 6.465], [10.423, 5.112, 7.697], [0.074, 9.618, 13.286], [4.752, 5.656, 17.561], [7.12, 3.662, 19.652], [5.668, 7.161, 23.393], [1.77, 7.339, 19.258], [4.601, 3.593, 19.364], [7.079, 7.094, 19.623], [4.578, 0.2, 19.863], [7.361, 9.048, 13.851], [8.43, 1.91, 21.631], [1.71, 8.906, 23.02], [4.296, 0.158, 21.92], [2.462, 2.17, 18.624], [9.544, 3.66, 21.92], [6.054, 5.321, 19.277], [5.708, 5.404, 21.437], [9.791, 7.146, 19.772], [9.665, 8.924, 17.868], [7.203, 8.829, 17.879], [8.109, 7.156, 23.446], [2.858, 0.157, 23.444], [3.181, 5.408, 21.632], [10.033, 5.798, 17.586], [0.417, 7.159, 23.392], [1.782, 10.56, 19.774], [5.668, 3.657, 23.395], [0.46, 8.906, 21.435], [2.858, 3.657, 23.448], [1.709, 5.407, 23.02], [8.109, 0.157, 23.444], [6.962, 8.906, 23.021], [5.178, 3.444, 16.16], [1.71, 1.905, 23.02], [2.327, 5.076, 18.255], [0.458, 5.408, 21.433], [9.725, 0.284, 19.641], [0.558, 8.971, 19.303], [4.542, 7.065, 19.793], [3.181, 1.909, 21.631], [8.432, 8.907, 21.631], [8.429, 5.408, 21.63], [8.473, 7.189, 18.06], [7.318, 1.832, 17.532], [2.069, 6.539, 12.87], [0.46, 1.186, 14.728], [8.109, 3.659, 23.447], [5.708, 1.899, 21.438], [3.388, 7.047, 18.104], [0.458, 1.898, 21.436], [9.883, 5.308, 15.587], [7.062, 0.175, 19.511], [6.961, 1.906, 23.022], [5.882, 8.852, 19.377], [3.256, 0.209, 18.396], [0.608, 5.514, 19.246], [0.623, 1.819, 19.314], [6.024, 1.712, 16.03], [4.295, 3.658, 21.924], [6.107, 2.03, 19.333], [2.858, 7.157, 23.445], [5.709, 8.905, 21.437], [4.315, 8.916, 18.052], [9.546, 0.158, 21.918], [6.961, 5.407, 23.022], [3.181, 8.907, 21.63], [0.418, 3.659, 23.389], [4.296, 7.159, 21.921], [5.668, 0.158, 23.393], [0.417, 0.158, 23.392], [2.038, 2.592, 16.157], [8.34, 10.507, 17.962], [7.224, 5.59, 17.584], [9.546, 7.158, 21.918], [5.419, 10.5, 14.832], [2.729, 6.2, 14.629], [10.019, 6.406, 13.911], [3.539, 3.575, 17.488], [0.926, 7.895, 12.11], [2.769, 7.666, 16.125], [9.265, 7.803, 11.943], [10.095, 3.272, 15.694], [1.659, 7.638, 10.403], [4.737, 1.396, 17.528], [6.303, 5.979, 15.781], [4.556, 5.656, 14.909], [0.587, 2.134, 15.933], [8.396, 7.049, 15.851], [8.532, 4.372, 12.32], [1.384, 5.195, 15.538], [4.627, 5.428, 11.886], [9.249, 8.178, 14.209], [2.38, 9.394, 12.711], [7.511, 10.332, 15.936], [-0.134, 3.653, 19.652], [0.041, 1.433, 17.271], [4.317, 9.719, 12.096], [6.522, 9.423, 15.074], [5.934, 8.134, 15.658]]}, "run_times": ["melt and quench of 2 cells with the learned potential PET-MAD, 64 runs (169 atoms): 2,249 to 5,240 s each on 4 vCPUs (AMD EPYC, Intel Xeon).", "r²SCAN relaxation, 126 runs (169 atoms): 118 to 813 s each on 16 vCPUs (AMD EPYC, Intel Xeon).", "HSE06 single point, 3 runs (169 atoms): 500 to 731 s each on 16 vCPUs (AMD EPYC)."]}